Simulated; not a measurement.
{"formula": "KTl2VO4", "space_group": "Pmn2_1", "property": "band gap", "method": {"name": "HSE06, without phonons or spin–orbit coupling, but for the values that name the coupling", "program": "dft", "known_error": "In our tests on 25 oxides of early transition metals to which it gave 2 to 4 eV, HSE06 missed the measured gap, mostly an edge of absorption, by 0.4 eV on average, and was usually too wide."}, "notes": ["HSE06's band edges were sought on its k-mesh, at points where the ground state's bands lie at or near their edges, and where its own levels pointed to a narrower gap. So a place that symmetry doesn't fix is usually taken from those bands, and is only rough.", "The change that spin–orbit coupling makes to the gap is from HSE06 made self-consistent with it.", "Coordinates of k are in the reciprocal axes of the conventional cell."], "values": {"band_gap_eV": 2.69, "gap_type": "indirect", "valence_top_at": "Γ", "conduction_bottom_at": "near k = (0, 0.5, 0.21)", "least_direct_gap_eV": 2.88, "least_direct_gap_at": "near k = (0, 0.5, 0.13)", "band_gap_with_spin_orbit_eV": 2.6, "least_direct_gap_with_spin_orbit_eV": 2.79}, "structure": {"cell": {"a": 7.695, "b": 7.503, "c": 5.608}, "sites": [["K", "2a", 0, 0.1313, 0], ["Tl", "4b", 0.2493, 0.3388, 0.489], ["V", "2a", 0, 0.8828, 0.5013], ["O", "2a", 0, 0.1142, 0.4891], ["O", "2a", 0, 0.8182, 0.7982], ["O", "4b", 0.1805, 0.8058, 0.3615]], "relaxed_in": "r²SCAN+rVV10", "starting_structure": "a calculated one from the Alexandria database"}, "ground_state": {"method": "r²SCAN+rVV10", "program": "dft", "energy_above_hull_meV_per_atom": 33, "band_gap_eV": 2.18, "band_gap_with_spin_orbit_eV": 2.09, "magnetic_order": "none"}, "run_times": {"this_property": ["HSE06 single point with band energies, 2 runs (16 atoms): 32 s (36 k-points, bands at 4 k-points) and 45 s (3×3×3 k-mesh, bands at 2 k-points) on 16 vCPUs (Intel Xeon).", "HSE06+SOC single point with band energies (16 atoms, 3×3×3 k-mesh, bands at 2 k-points): 5.7 min on 32 vCPUs (Intel Xeon).", "Together these used 3.4 vCPU-hours."]}}